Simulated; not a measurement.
{"material": "amorphous Si₇₈Al₂₂ oxynitride with 64% N", "family": "silicate glasses and oxynitrides", "design": {"base": "Si", "second": "Al", "second_percent": 22, "third": null, "third_percent": 0, "fourth": null, "fourth_percent": 0, "nitrogen": 64}, "nominal_atomic_percent": {"Al": 9.05, "N": 37.68, "O": 21.2, "Si": 32.07}, "method": "One cell of this glass, which learned potentials quenched from the melt and DFT then relaxed. One cell's values scatter about the glass's. Springs kept the hot anions from pairing. So fast a quench leaves more disorder than a real glass has, and the composition may really crystallise or unmix. VASP then calculated the cells in r²SCAN+rVV10 at one k-point, without spin. A cell counts as relaxed if no force is over 0.15 eV/Å. A learned potential proposes how the ions follow a strain or a field, and directions in which it slides are pinned. That can leave one cell's modulus a fifth too high. The moduli are Voigt's averages, an upper bound. Neighbours are counted within 1.32 times the cation's usual distance to its three nearest anions, and their means are over the cations. The mean bond length averages each kind of bond's median. The formation energy is from the elements' crystals and molecules, whose runs had their own cutoff and k-meshes, with no correction. The electrons' responses are plain r²SCAN's. The spectrum is of independent electrons on a finer mesh, with the empty bands raised by HSE06's shift. Tauc's line is fitted where α is 30,000 to 200,000 per cm, and no gap is given where it ends well below the cells' lowest transitions. The index is at 633 nm, from ε∞ in a finite field, with that spectrum's dispersion.", "check_against_measurements": {"summary": "Against measurements on dense films and bulk glasses of oxides and oxynitrides, this method's mean error, and its root-mean-square error in a change, were: density 1% low and 5% (45 cases); Young's modulus 18% low and 21% (29 cases); index 1% high and 3% (34 cases); dielectric constant κ 3% low and 37% (76 cases); Tauc gap 13% low and 23% (31 cases, and 1 with no value). Over amorphous materials of all sorts, they were 1% high and 2% for 50 bond lengths, and 1% high and 13% for 53 coordination numbers. No formation energy or thermal conductivity was compared.", "properties": {"density": {"bar": "met", "least_change_taken_as_resolved": "12%"}, "Young's modulus": {"bar": "missed, with an error in a change of 21% (23% among films), against a bar of 11% and 64% for predicting no change", "least_change_taken_as_resolved": "26%"}, "refractive index": {"bar": "missed, with an error in a change of 4.1% among films, against a bar of 3.5% and 19% for predicting no change", "least_change_taken_as_resolved": "7%"}, "dielectric constant κ": {"bar": "missed, with an error in a change of 37% (45% among films), against a bar of 15% and 90% for predicting no change", "least_change_taken_as_resolved": "45%"}, "Tauc gap": {"bar": "missed, with an error in a change of 23%, against a bar of 9% and 39% for predicting no change", "least_change_taken_as_resolved": "26%"}, "mean bond length": {"bar": "missed, with an error in a change of 2.7% among films, against a bar of 2% and 22% for predicting no change", "least_change_taken_as_resolved": "4%"}, "mean coordination number": {"bar": "missed, with an error in a change of 13% (15% among films), against a bar of 10% and 69% for predicting no change", "least_change_taken_as_resolved": "17%"}}}, "atoms_in_the_cell": {"Al": 9, "N": 39, "O": 21, "Si": 33}, "density_g_per_cm3": 2.957, "youngs_modulus_gpa": 207.903, "mean_coordination": 4.024, "mean_bond_length_angstrom": 1.739, "formation_energy_ev_per_atom": -1.728, "static_dielectric_constant": 7.657, "refractive_index": 1.882, "tauc_gap_ev": 5.075, "bulk_modulus_gpa": 142.472, "shear_modulus_gpa": 82.712, "electronic_dielectric_constant": 3.46, "hse06_gap_between_levels_at_gamma_ev": 4.671, "failures": [], "structure_from_the_learned_potential": {"cubic_cell_side_angstrom": 10.5, "positions_angstrom": {"Al": [[9.692, 5.447, 7.156], [1.01, 3.322, 1.494], [9.17, 9.849, 8.168], [0.45, 4.24, 9.611], [4.865, 0.057, 0.26], [6.325, 3.376, 10.084], [5.244, 1.543, 7.763], [9.049, 0.499, 5.317], [9.084, 8.909, 1.184]], "N": [[0.26, 6.932, 6.654], [3.874, 6.476, 10.332], [6.129, 0.63, 9.415], [5.436, 6.973, 2.114], [4.717, 4.738, 7.753], [9.841, 6.357, 2.986], [8.909, 2.228, 5.988], [2.427, 8.067, 8.28], [5.221, 9.916, 6.904], [8.915, 1.143, 8.605], [9.863, 4.733, 5.311], [1.094, 8.714, 4.729], [10.25, 8.687, 9.041], [6.746, 7.558, 6.259], [3.293, 3.751, 5.087], [4.142, 0.545, 4.626], [7.476, 9.022, 8.307], [8.541, 6.436, 8.244], [5.123, 9.968, 1.988], [3.416, 4.916, 2.272], [7.787, 8.397, 2.474], [9.393, 7.193, 0.443], [0.576, 5.953, 8.984], [10.045, 9.83, 6.452], [5.409, 2.512, 6.098], [2.754, 7.71, 2.515], [7.838, 5.111, 1.57], [7.203, 6.132, 3.974], [4.634, 3.198, 0.277], [10.032, 4.28, 0.879], [2.337, 0.124, 6.447], [0.161, 0.722, 4.313], [4.153, 2.246, 2.966], [7.712, 2.484, 0.45], [0.232, 9.466, 1.929], [2.262, 8.792, 0.134], [3.499, 1.866, 8.396], [1.83, 3.262, 10.337], [1.885, 6.072, 4.429]], "O": [[0.781, 2.043, 7.346], [6.48, 2.897, 8.324], [2.383, 10.414, 2.616], [8.967, 7.937, 4.929], [5.822, 4.185, 2.643], [5.785, 8.784, 4.236], [4.692, 9.117, 9.588], [7.008, 4.845, 6.294], [3.407, 0.965, 0.43], [9.754, 3.828, 8.181], [0.453, 1.748, 1.854], [8.757, 3.086, 3.213], [4.749, 5.86, 5.342], [1.425, 0.218, 8.964], [2.461, 5.587, 7.051], [5.729, 7.1, 8.546], [7.502, 10.295, 5.393], [6.312, 5.084, 9.919], [8.33, 10.263, 0.365], [1.095, 4.106, 3.238], [3.52, 8.389, 5.253]], "Si": [[5.938, 9.635, 8.526], [3.266, 2.378, 10.073], [6.444, 9.146, 5.672], [9.752, 7.071, 9.314], [1.848, 8.954, 1.736], [0.296, 5.466, 4.073], [4.503, 3.559, 1.921], [6.37, 6.144, 5.43], [7.882, 1.035, 10.0], [5.074, 5.749, 9.194], [5.997, 3.809, 7.052], [7.227, 7.392, 7.889], [4.311, 2.312, 4.781], [9.658, 2.28, 7.578], [2.072, 1.149, 7.804], [9.367, 5.845, 1.39], [2.383, 7.713, 4.259], [3.747, 4.967, 6.348], [3.825, 6.527, 1.661], [1.525, 6.698, 7.747], [3.781, 9.906, 5.852], [0.975, 10.267, 5.482], [0.632, 0.433, 2.708], [6.055, 8.598, 2.63], [9.141, 3.331, 4.774], [3.416, 7.977, 9.685], [8.503, 3.53, 1.53], [6.523, 5.645, 2.487], [8.451, 7.262, 3.577], [4.024, 0.497, 2.903], [10.305, 8.218, 5.755], [1.331, 9.142, 9.222], [2.629, 4.671, 3.776]]}}, "structure_relaxed_by_dft": {"cubic_cell_side_angstrom": 10.484, "positions_angstrom": {"Al": [[9.664, 5.429, 7.134], [1.007, 3.313, 1.489], [9.161, 9.837, 8.155], [0.446, 4.237, 9.598], [4.859, 0.058, 0.259], [6.318, 3.379, 10.075], [5.234, 1.539, 7.754], [9.028, 0.502, 5.304], [9.075, 8.893, 1.187]], "N": [[0.258, 6.912, 6.624], [3.872, 6.465, 10.312], [6.125, 0.625, 9.408], [5.428, 6.958, 2.107], [4.72, 4.735, 7.74], [9.832, 6.348, 2.987], [8.877, 2.225, 5.987], [2.419, 8.06, 8.257], [5.218, 9.907, 6.896], [8.908, 1.14, 8.605], [9.852, 4.715, 5.305], [1.094, 8.709, 4.718], [10.238, 8.678, 9.032], [6.733, 7.549, 6.256], [3.288, 3.739, 5.081], [4.145, 0.539, 4.617], [7.474, 9.012, 8.298], [8.533, 6.426, 8.233], [5.115, 9.946, 1.981], [3.407, 4.91, 2.259], [7.777, 8.381, 2.465], [9.383, 7.186, 0.448], [0.584, 5.951, 8.978], [10.029, 9.82, 6.436], [5.406, 2.5, 6.093], [2.757, 7.704, 2.511], [7.828, 5.106, 1.577], [7.19, 6.122, 3.97], [4.625, 3.195, 0.275], [10.016, 4.275, 0.875], [2.338, 0.126, 6.436], [0.161, 0.749, 4.303], [4.133, 2.243, 2.963], [7.693, 2.479, 0.457], [0.231, 9.451, 1.928], [2.263, 8.782, 0.132], [3.493, 1.864, 8.384], [1.821, 3.256, 10.317], [1.891, 6.06, 4.419]], "O": [[0.772, 2.041, 7.312], [6.474, 2.888, 8.32], [2.378, 10.402, 2.62], [8.945, 7.926, 4.925], [5.811, 4.168, 2.645], [5.772, 8.755, 4.225], [4.677, 9.112, 9.568], [7.011, 4.839, 6.295], [3.403, 0.966, 0.434], [9.735, 3.826, 8.172], [0.448, 1.738, 1.829], [8.733, 3.066, 3.208], [4.743, 5.847, 5.329], [1.417, 0.23, 8.95], [2.456, 5.573, 7.042], [5.726, 7.098, 8.544], [7.483, 10.282, 5.367], [6.315, 5.083, 9.91], [8.317, 10.246, 0.376], [1.091, 4.094, 3.225], [3.518, 8.374, 5.252]], "Si": [[5.934, 9.619, 8.512], [3.256, 2.377, 10.056], [6.43, 9.128, 5.659], [9.741, 7.062, 9.305], [1.846, 8.942, 1.733], [0.299, 5.461, 4.077], [4.49, 3.552, 1.917], [6.362, 6.135, 5.425], [7.873, 1.034, 9.994], [5.071, 5.739, 9.18], [5.998, 3.797, 7.042], [7.223, 7.383, 7.882], [4.303, 2.305, 4.777], [9.637, 2.277, 7.57], [2.067, 1.157, 7.785], [9.355, 5.838, 1.393], [2.383, 7.702, 4.254], [3.741, 4.954, 6.336], [3.816, 6.52, 1.654], [1.517, 6.686, 7.728], [3.777, 9.89, 5.845], [0.974, 10.265, 5.466], [0.624, 0.435, 2.702], [6.047, 8.577, 2.621], [9.121, 3.32, 4.769], [3.408, 7.962, 9.659], [8.49, 3.525, 1.532], [6.509, 5.631, 2.487], [8.434, 7.252, 3.571], [4.023, 0.495, 2.895], [10.29, 8.208, 5.739], [1.331, 9.136, 9.208], [2.628, 4.656, 3.768]]}}, "run_times": ["melt and quench on the learned potential PET-MAD-S 1.6 (with VASP's single points, to correct its pressure), 6 runs (97 to 102 atoms): 6,983 to 9,244 s each on 4 vCPUs (AMD EPYC).", "r²SCAN+rVV10 relaxation in VASP, 6 runs (97 to 102 atoms): 198 to 857 s each on 16 vCPUs (AMD EPYC, Intel Xeon).", "r²SCAN response to a field in VASP, 4 runs (97 to 102 atoms): 378 to 2,384 s each on 16 vCPUs (AMD EPYC, Intel Xeon).", "r²SCAN+rVV10 force constants in VASP, 4 runs (97 to 102 atoms): 412 to 597 s each on 16 vCPUs (AMD EPYC, Intel Xeon).", "r²SCAN+rVV10 elastic constants in VASP, 6 runs (97 to 102 atoms): 501 to 728 s each on 16 vCPUs (AMD EPYC, Intel Xeon).", "HSE06 levels in VASP, 4 runs (97 to 102 atoms): 86 to 146 s each on 16 vCPUs (AMD EPYC).", "r²SCAN optical spectrum in VASP, 4 runs (97 to 102 atoms): 339 to 544 s each on 16 vCPUs (AMD EPYC, Intel Xeon)."]}